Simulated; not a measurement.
{"step": "CH3CH2I* → CH3CHI* + H*", "covered_by": "acac*, 4 in the cell, or 2.5 a nm²", "abbreviations": {"acac": "acetylacetonate, C5H7O2"}, "face": "Ru(0001)", "about": "Part of a network of reactions for the thermal atomic layer deposition of Ru on itself. The slab was cut from the crystal at rev-vdW-DF2's lattice (a = 2.711, c = 4.276 Å), and is 6.4 Å thick, with its lowest 50% of atoms held. In rev-vdW-DF2's tests of this slab with Cl, CO and an adatom, a finer k-mesh than the energies' moved an energy of adsorption by up to 0.01 eV (0.5%), a wider cell (where the site was the same) by 0.01 eV (0.6%), and more held layers by 0.07 eV (3.3%), where the percentages are of those energies' mean size.", "method": "Plane-wave PAW DFT in our DFT code. rev-vdW-DF2 made the structures and vibrations, from starts that learned potentials proposed, and r²SCAN+rVV10, optB88-vdW and RPBE are single points on those structures. optB88-vdW is close kin to rev-vdW-DF2, so their agreement shows little. RPBE has no dispersion, so it binds large fragments too weakly, to the slab and to each other. A star marks what is adsorbed. Energies are electronic, with no zero-point energy unless they say so. PET-MAD ran with D3 dispersion. The slab is Ru100, with its lowest 50 atoms held, in a cell of 1.59 nm² by 25 Å, with a dipole correction. Its k-mesh is 2×2 shifted for structures and 3×3 shifted for energies, which are extrapolated from a Gaussian smearing of 0.2 eV. Each energy had a search for lower electronic states. rev-vdW-DF2's also tested for a magnet, and the other methods have spin only where it found one. In a bond or a structure the slab's atoms are marked (s) and the layer's (l), and z is from the slab's highest atom under the layer alone. Atoms count as bonded within 1.22 times the sum of their covalent radii plus 0.1 Å, and hollows of different stacking aren't told apart. Wavenumbers are with the slab held still, so by the reduced mass the stretch of a bond to one of its atoms is too low, by up to about half where that atom is much the lighter. The layer is held still too, so the stretch of a heavy atom's bond to one of its light atoms can be several times too low. The layer's copies are spectators, and whatever the equation names is added to them. Every structure has that same count, which stay whole on the slab but are arranged anew, and its energy is taken against the layer alone, as its own search arranged it, which needn't be the lowest way. What is added can squeeze the spectators into the rest of a small cell, which can cost more than on a wide face at this coverage. Only a metal atom that is added, bare or in a complex, may bond to spectators, and not if one of its ligands is their like. Any other bond to one counts as another species, and so as another step. Whether such a layer would form, or last at a process's temperature, isn't tested here. Each reactant and product is at its lowest found, in a cell of its own with the whole layer.", "the_layer_alone_in_rev-vdW-DF2": {"copies_by_their_bonds": {"C to 1 Ru (×2); O to 1 Ru (×2)": 2, "C to 1 Ru (×3); O to 1 Ru; O to 2 Ru": 1, "C to 1 Ru; H to 1 Ru (×2); O to 1 Ru (×2)": 1}}, "search": "The learned potential PET-MAD began 18 scans and 40 guesses with the bonds half made, tried tops in 112 further arrangements of the spectators, and refined the lowest. DFT tried 3 of its lowest paths, and a lower one may exist. Moves between sites, of the spectators too, are taken to be faster than the step.", "known_errors": ["Against 15 barriers of small molecules on Ru, Rh, Ir and NiAl, derived from measurements (three are those of functionals that match molecular beams, one of them RPBE), the mean absolute error was 0.41 eV (46% of the mean size) in rev-vdW-DF2, 0.50 (55%) in r²SCAN+rVV10, 0.35 (39%) in optB88-vdW and 0.16 (18%) in RPBE. On average rev-vdW-DF2 put the 7 from the gas 0.56 eV (77%) too low, the 5 splittings on the surface 0.29 eV (31%) too low and the 3 recombinations 0.28 eV (22%) too high. In rev-vdW-DF2, 29 differences between them of over 0.2 eV (0.87 on average) were 58% off, and 86% had the right sign. So rev-vdW-DF2 missed our pass mark (0.2 eV and 25%, with differences under 50% off and 85% right in sign). RPBE met it. Trends between faces are barely tested. No measured case had a halogen, a precursor or a large ligand, or was on Mo or a silicide.", "That check is of clean faces. Among spectators only two values were checked, water's binding among O on Ru and CO's barrier to burning among O on Rh (with 0.44 of a layer, against the measured 0.5), and the mean absolute error was 0.18 eV (20% of the mean size) in rev-vdW-DF2, 0.33 (37%) in r²SCAN+rVV10, 0.18 (21%) in optB88-vdW and 0.27 (30%) in RPBE. These are too few for a pass.", "A lower arrangement may exist. A fragment that is no step's reactant has seldom had such a start.", "Of 161 random states and tops on covered faces, a search twice as long from another seed found one lower by over 0.1 eV for 29 (18%), by 1.12 eV at most, and only a higher one for 25. It found one for 1 of the 2 that had none.", "In 14 random cases with no spin in the narrower cells, VASP's r²SCAN+rVV10 gave the saddles' heights over their two ends within 0.008 eV of this program's on average (1.0% of their mean size), and 0.04 eV at worst."], "outcome": "The top is a saddle that was converged on DFT's forces, with a negative curvature along its mode. DFT relaxations from its two sides gave the structures before and after it. Those could stop at 0.05 eV/Å, so either may be a shelf and no true minimum.", "top_above_the_reactants_eV": {"covered": {"rev-vdW-DF2": 1.94, "r²SCAN+rVV10": 1.99, "optB88-vdW": 1.68, "RPBE": 0.76, "range": "1.23 eV, 77% of their mean size (0.31 eV without RPBE)"}}, "top_above_the_free_molecule_eV": {"covered": {"rev-vdW-DF2": 0.32, "r²SCAN+rVV10": 0.29, "optB88-vdW": 0.17, "RPBE": 1.5, "signs": "agree"}}, "top_above_the_products_eV": {"covered": {"rev-vdW-DF2": 0.98, "r²SCAN+rVV10": 1.08, "optB88-vdW": 0.87, "RPBE": 0.71, "range": "0.37 eV, 41% of their mean size (0.21 eV without RPBE)"}}, "reaction_energy_eV": {"covered": {"rev-vdW-DF2": 0.96, "r²SCAN+rVV10": 0.91, "optB88-vdW": 0.81, "RPBE": 0.06, "range": "0.90 eV, 131% of their mean size (0.15 eV without RPBE)", "signs": "agree"}}, "rates": {"about": "By transition-state theory, at kT/h over the highest in free energy of the top and the two sides, with no tunnelling, diffusion or count of equivalent paths. Where two fragments meet, a constant is per site, and is to be multiplied by both coverages. The adsorbate's atoms vibrate harmonically on a rigid slab, with imaginary modes and those under 50 cm⁻¹ raised to that, which understates the entropy of what is loosely bound. They leave out the layer's own vibrations and the entropy of its arrangements.", "°C": [200, 300, 400], "forward": {"rev-vdW-DF2_zero_point_change_to_the_top_eV": -0.14, "rev-vdW-DF2_prefactor_over_the_top_at_300_°C_per_s": "9.8e+11", "log10_rate_constant_per_s": {"rev-vdW-DF2": [-7.2, -3.8, -1.4], "r²SCAN+rVV10": [-7.7, -4.2, -1.8], "optB88-vdW": [-4.5, -1.6, 0.5], "RPBE": [5.3, 6.5, 7.4], "range": [13.0, 10.7, 9.2], "range_without_RPBE": [3.2, 2.6, 2.3]}}, "backward": {"rev-vdW-DF2_zero_point_change_to_the_top_eV": -0.02, "rev-vdW-DF2_prefactor_over_the_top_at_300_°C_per_s": "1.6e+13", "log10_rate_constant_per_s": {"rev-vdW-DF2": [2.9, 4.7, 6.1], "r²SCAN+rVV10": [1.9, 3.9, 5.3], "optB88-vdW": [4.1, 5.7, 6.9], "RPBE": [5.8, 7.1, 8.1], "range": [3.9, 3.2, 2.8], "range_without_RPBE": [2.2, 1.8, 1.6]}}, "from_the_gas": {"about": "Of an ideal gas that is trapped at every collision, and then either leaves or takes this step, on 15 sites a nm². It assumes a free way to where the path begins, which may be a ready hole in the layer, so the real chance may be orders of magnitude lower.", "collisions_per_site_and_s_at_10_Pa": [6500.0, 5900.0, 5400.0], "log10_chance_per_collision_if_the_way_in_is_free": {"rev-vdW-DF2": [-7.0, -6.5, -6.1], "r²SCAN+rVV10": [-6.7, -6.2, -5.8], "optB88-vdW": [-5.4, -5.1, -4.9], "RPBE": [-19.6, -16.9, -14.9], "range": [14.2, 11.8, 10.0], "range_without_RPBE": [1.6, 1.4, 1.2]}}}, "in_rev-vdW-DF2": {"apart": {"CH3CH2I*": "I to 2 Ru", "CH3CHI*": "C to 1 Ru; I to 2 Ru", "H*": "H to 3 Ru"}, "along_the_path": {"before": {"eV_against_the_top_on_the_structures_mesh": -0.87, "parting_C5–H6_Å": 1.1, "bonded": "I to 1 Ru"}, "top": {"eV_against_the_top_on_the_structures_mesh": 0.0, "parting_C5–H6_Å": 1.44, "bonded": "C to 1 Ru; H to 1 Ru; I to 1 Ru"}, "after": {"eV_against_the_top_on_the_structures_mesh": -0.78, "parting_C5–H6_Å": 2.62, "bonded": "C to 1 Ru; H to 3 Ru; I to 1 Ru"}}, "at_the_top": {"bonds_to_the_slab_Å": {"C5–Ru(s)": [2.27], "H6–Ru(s)": [1.68], "I8–Ru(s)": [2.66]}, "own_bonds_Å": {"C1–H2": 1.1, "C1–H3": 1.1, "C1–H4": 1.1, "C1–C5": 1.53, "C5–H7": 1.1, "C5–I8": 2.27}, "bader_charge_e": -0.08, "bader_charges_e": {"C1": 0.04, "H2": 0.0, "H3": -0.0, "H4": 0.03, "C5": -0.26, "H6": -0.01, "H7": 0.06, "I8": 0.07}, "work_function_eV": {"the_layer_alone": 3.63, "with_it": 3.34}, "wavenumbers_cm-1": "760i 47 80 112 140 218 285 301 310 350 526 927 954 1010 1054 1200 1339 1422 1437 1837 2911 2931 2988 3044", "to_the_nearest_spectators_Å": ["H7–O(l) 2.23", "H2–C(l) 2.52", "I8–H(l) 3.11"], "structure_Å": "C1 0.00 0.00 3.55; H2 0.15 -1.01 3.95; H3 0.42 0.73 4.26; H4 -1.08 0.21 3.45; C5 0.67 0.18 2.18; H6 -0.43 -0.39 1.44; H7 0.77 1.27 2.01; I8 2.85 -0.34 2.52; Ru(s) 0.44 -0.38 0.00; Ru(s) 3.16 -0.37 -0.12; O(l) -1.27 2.19 1.90; C(l) -1.09 -3.11 3.34; H(l) 5.38 0.86 3.87"}}, "notes": ["Some of the clean face's values are from a cell of another width.", "The clean face's top is no saddle.", "In RPBE the reactant lies above the free molecule at this structure, so barriers and rates from that state mean little there."], "run_times": ["a search for a fragment's layers with the learned potential PET-MAD (226 atoms): 8,138 s on 16 vCPUs (AMD EPYC).", "anneals by molecular dynamics, and relaxations with a learned potential, and not DFT (156 atoms): 108 s on one shared H100.", "relaxations with a learned potential, and not DFT (156 atoms): 3 s on one shared H100.", "rev-vdW-DF2 relaxation of a slab in our DFT code, 4 runs (156 atoms): 301 to 1,219 s each on 16 vCPUs (AMD EPYC).", "a run of our DFT code that needed more memory (156 atoms): 382 s on 16 vCPUs (AMD EPYC).", "rev-vdW-DF2 single point on a slab in our DFT code, with a search for lower electronic states (156 atoms): 546 s on 32 vCPUs (AMD EPYC).", "a search for a fragment's poses with the learned potential PET-MAD (108 atoms): 499 s on 16 vCPUs (AMD EPYC).", "a search for a step's saddles with the learned potential PET-MAD, 2 runs (108 to 164 atoms): 3,482 to 3,731 s each on 16 vCPUs (AMD EPYC).", "a search for a fragment's poses among spectators with the learned potential PET-MAD (164 atoms): 1,821 s on 16 vCPUs (Intel Xeon).", "rev-vdW-DF2 search for a saddle and its ends in our DFT code, with the learned potential PET-MAD choosing the steps (164 atoms): 3,986 s on 16 vCPUs (Intel Xeon).", "rev-vdW-DF2 single point on a slab in our DFT code, with a search for lower electronic states, 3 runs (156 to 164 atoms): 96 to 1,468 s each on 16 vCPUs (AMD EPYC, Intel Xeon).", "r²SCAN+rVV10 single point on a slab in our DFT code, with a search for lower electronic states, 2 runs (156 to 164 atoms): 575 to 655 s each on 16 vCPUs (AMD EPYC, Intel Xeon).", "optB88-vdW single point on a slab in our DFT code, with a search for lower electronic states, 2 runs (156 to 164 atoms): 129 to 174 s each on 16 vCPUs (AMD EPYC).", "RPBE single point on a slab in our DFT code, with a search for lower electronic states, 2 runs (156 to 164 atoms): 143 to 329 s each on 16 vCPUs (AMD EPYC, Intel Xeon).", "rev-vdW-DF2 force constants of an adsorbate by finite differences in our DFT code, 2 runs (164 atoms): 2,239 to 2,531 s each on 16 vCPUs (Intel Xeon)."]}